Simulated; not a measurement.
{"material": "amorphous SiO₂/largely crystalline HfO₂ with an oxide layer of 75% Sm and 25% P", "family": "dipole layers between amorphous silica and largely crystalline hafnia", "design": {"dopant": "Sm", "codopant": "P", "share": 25}, "added_cations_1e14_per_cm2": {"P": 1.81, "Sm": 5.44}, "method": "Learned potentials made this structure. NEP89 quenched the two films, and PET-MAD relaxed them, and then, with every mass set to 25 u, melted the middle of the stack at 5000 K, held it at 3200 K for 4.5 ps, cooled it to 1400 K in 9 ps and then to 100 K, and relaxed it. r²SCAN in our DFT code at 500 eV (PAW, Γ point, dipole correction) then relaxed it for up to 12 steps, towards 0.12 eV/Å. Atoms tagged 0 stayed where the potentials put them, and those tagged 2 moved as one body. The undoped stacks' and crystalline oxides' values were calculated beforehand in our DFT code, with the same PAW files. A threshold shift is the vacuum step of a blank, which is the same stack with a layer of HfO₂, less this stack's. The learned potential is poor for open 4f shells, so it melted Y in place of Sm, and only the DFT relaxation tells the two apart. There Sm is trivalent, with its 4f electrons held in the core, so their levels are left out of the gap. In trials with P alone, no chain of bonds joined the silica to the hafnia in 3 of 16 cells. The shift of such a cell is that of two separate faces with the oxide between them, and not of a bonded gate stack.", "check_against_measurements": "This method missed its check: for six elements, differences between mean shifts were 0.32 V off, where 0.25 was allowed and predicting no change gives 0.44. That supports a large change's direction, and not its size. The other quantities are unchecked. No measured shift was compared for P. No measured shift was compared for Sm.", "limits": "There is no silicon channel, gate metal or fixed charge, and the layer was put at the interface by hand. The potentials have no explicit long-range electrostatics. PET-MAD's energies favour large dipoles more than r²SCAN's do, so it probably exaggerates differences between layers. The slab's free faces can set its gap. The melt's height is fixed by an assumed volume for each oxide, which the added thickness mostly repeats.", "note": "This is one small glass. Its step scatters from glass to glass by 0.6 to 1.2 V, depending on the layer, so only the mean of many is a prediction. A state's shares are as our DFT code divides it among the atoms, and another division would give other shares.", "caution": "Some of these results are doubtful; see the notes after them.", "zero_of_the_shifts": "The blank only adds HfO₂ to HfO₂, which should shift nothing, yet its vacuum step lies 0.26 ± 0.05 V from that of the stack with no layer, for an unknown cause. So the zero of these shifts is unsure by about that much, and those from the blank were mostly more negative than the measured ones.", "threshold_shift_of_all_cells_V": {"mean": -0.531, "standard_error": 0.08, "cells": 126, "mean_from_the_stack_with_no_layer": -0.278}, "r2SCAN": {"vacuum_step_hafnia_less_silica_eV": -1.163, "slab_gap_eV": 3.39, "highest_filled_state_shares": {"Si": 0.03, "O": 0.96, "Hf": 0.0, "Sm": 0.01, "P": 0.0}, "lowest_empty_state_shares": {"Si": 0.52, "O": 0.48, "Hf": 0.0, "Sm": 0.0, "P": 0.0}, "threshold_shift_V": -0.229, "largest_force_left_eV_per_angstrom": 0.096, "dopants": {"P": {"effective_coordination_number": 3.94, "oxygen_bond_angstrom": 1.541, "share_of_its_oxygens_on_Si": 0.0, "share_of_its_oxygens_on_Hf": 0.75}, "Sm": {"effective_coordination_number": 5.03, "oxygen_bond_angstrom": 2.335, "share_of_its_oxygens_on_Si": 0.41, "share_of_its_oxygens_on_Hf": 0.52}}, "Si_O_Si_bridges": 42, "oxygens_on_one_Si": 11, "O_O_bonds": 0}, "structure_from_the_learned_potentials": {"cell_angstrom": [10.5, 10.5, 30.0], "elements": "Si O O O O O O O O O Si Si O Si O O O O O Si O O Si Si Si O O Si O O O O O Si Si Si Si O O O Si O Si O O Si O Si O O O O O O O Si Si O O Si O Si Si O O Si O O O O O Si Hf Hf O Hf Hf O O O Hf O Hf O O O O O O O O O O O Hf Hf O O O O O O O O O O O Hf O O O Hf O Hf Hf O Hf O O Hf O Hf Hf O O Hf O O Hf O O Hf Hf O Hf O O O Hf O Hf O O Hf Sm P Sm O O O O Sm O O Sm P O Sm O Sm O O O O O O", "tags": "0100100000001111101000011001101000111101010101101010101100100110000111101112121222122222222111221122211212211212121112121222111221112121111212211111111111111111111111", "positions_angstrom": [[1.001, 0.464, 6.447], [1.044, 0.287, 10.472], [0.733, 9.462, 5.821], [10.414, 1.648, 6.106], [3.155, 0.321, 12.136], [9.079, 9.995, 8.785], [3.467, 5.588, 7.66], [7.79, 6.24, 5.459], [2.524, 7.428, 5.834], [0.857, 7.606, 7.772], [3.625, 1.691, 6.911], [9.263, 5.832, 6.042], [7.421, 2.034, 13.013], [5.492, 6.884, 13.659], [9.257, 0.718, 11.664], [6.244, 4.761, 11.462], [8.161, 6.754, 11.188], [1.061, 4.887, 8.009], [0.642, 3.116, 14.744], [0.24, 6.236, 8.402], [2.949, 3.075, 7.398], [9.174, 3.035, 8.139], [0.988, 7.881, 6.17], [7.015, 5.8, 10.541], [0.626, 3.385, 13.154], [4.939, 6.402, 5.511], [7.831, 2.153, 6.081], [1.588, 0.612, 12.046], [9.9, 8.809, 11.082], [4.55, 7.909, 7.592], [5.685, 0.058, 12.402], [6.599, 3.22, 8.139], [0.977, 0.293, 8.053], [2.572, 4.368, 8.272], [8.571, 2.172, 11.911], [0.076, 10.349, 9.31], [9.73, 7.132, 11.284], [7.284, 9.236, 10.691], [10.41, 6.859, 5.45], [5.575, 7.937, 12.383], [3.802, 6.824, 6.626], [7.989, 2.469, 10.428], [9.294, 2.764, 6.515], [7.938, 4.917, 9.54], [5.089, 1.95, 6.243], [5.819, 9.206, 11.448], [2.88, 4.2, 9.814], [7.906, 3.385, 9.116], [1.414, 2.172, 12.313], [3.947, 0.714, 8.145], [3.819, 1.199, 17.186], [9.305, 6.053, 7.666], [9.617, 3.302, 12.453], [6.349, 5.993, 7.621], [10.103, 6.962, 12.829], [4.541, 1.198, 12.037], [7.565, 9.588, 9.115], [6.233, 4.165, 5.684], [6.907, 2.937, 15.302], [6.339, 5.727, 6.015], [6.504, 0.295, 8.889], [4.951, 0.399, 9.36], [9.671, 9.829, 12.408], [2.498, 0.951, 6.0], [7.126, 8.416, 8.096], [6.422, 2.822, 6.552], [9.533, 4.225, 5.79], [0.067, 6.505, 10.01], [5.915, 6.853, 9.866], [4.746, 1.575, 10.454], [4.757, 9.476, 10.191], [5.906, 7.376, 8.326], [1.606, 3.245, 20.279], [8.72, 3.56, 20.346], [7.67, 6.994, 18.521], [8.762, 7.077, 24.122], [5.232, 8.404, 20.394], [1.759, 8.332, 22.537], [5.0, 4.019, 18.678], [1.762, 0.357, 22.732], [3.511, 9.744, 23.021], [5.261, 8.332, 22.539], [3.396, 5.505, 18.773], [0.015, 5.928, 24.545], [3.511, 3.121, 24.492], [8.762, 5.605, 22.736], [0.012, 8.367, 24.494], [5.26, 3.081, 22.536], [7.008, 3.12, 24.492], [7.011, 8.37, 24.497], [3.513, 0.68, 24.546], [2.083, 3.852, 18.409], [3.499, 4.029, 20.807], [7.521, 8.766, 16.298], [3.512, 4.492, 23.021], [0.012, 9.742, 23.024], [8.477, 4.555, 18.535], [10.412, 8.344, 16.111], [0.012, 3.119, 24.49], [7.011, 0.68, 24.55], [1.762, 3.082, 22.536], [7.33, 2.072, 20.088], [0.016, 4.379, 20.902], [3.512, 5.93, 24.548], [3.533, 9.419, 20.906], [8.761, 8.332, 22.539], [5.264, 0.356, 22.732], [1.692, 8.368, 17.124], [10.143, 2.233, 19.598], [5.26, 5.606, 22.732], [8.636, 9.484, 13.594], [7.011, 9.742, 23.026], [4.157, 3.629, 15.913], [1.763, 7.077, 24.119], [5.394, 3.147, 20.43], [2.77, 8.743, 18.842], [5.764, 3.239, 16.888], [8.761, 0.356, 22.736], [6.999, 6.246, 13.947], [5.262, 1.827, 24.119], [6.808, 9.562, 20.746], [8.761, 1.828, 24.121], [5.261, 7.077, 24.122], [7.01, 5.931, 24.546], [2.212, 6.312, 20.128], [6.821, 0.426, 19.074], [8.76, 10.16, 18.557], [0.012, 0.68, 24.546], [1.763, 1.829, 24.119], [6.638, 1.381, 17.324], [0.269, 9.673, 20.856], [1.657, 8.155, 20.399], [7.01, 4.493, 23.021], [1.362, 0.045, 17.79], [0.013, 4.493, 23.02], [4.907, 1.302, 19.767], [5.308, 9.52, 18.604], [0.688, 10.125, 12.961], [0.086, 0.337, 19.274], [1.764, 5.607, 22.729], [9.011, 8.331, 17.58], [3.508, 8.371, 24.491], [8.761, 3.081, 22.537], [3.367, 0.202, 18.951], [5.468, 7.873, 16.963], [7.918, 5.692, 17.676], [3.375, 4.384, 11.857], [0.316, 8.111, 18.712], [4.527, 2.616, 12.798], [5.091, 0.286, 15.186], [3.401, 9.372, 16.339], [2.185, 2.876, 16.208], [6.951, 4.427, 20.922], [4.939, 6.854, 19.169], [8.835, 7.404, 14.495], [3.73, 0.316, 15.853], [4.554, 5.602, 13.309], [6.268, 4.024, 13.5], [1.498, 4.656, 12.757], [7.147, 0.781, 14.896], [2.621, 0.967, 15.072], [5.015, 7.633, 14.979], [6.61, 5.281, 16.98], [2.764, 6.649, 17.232], [8.942, 6.231, 16.648], [2.038, 1.292, 19.984]]}, "structure_after_r2SCAN": {"cell_angstrom": [10.5, 10.5, 30.0], "elements": "Si O O O O O O O O O Si Si O Si O O O O O Si O O Si Si Si O O Si O O O O O Si Si Si Si O O O Si O Si O O Si O Si O O O O O O O Si Si O O Si O Si Si O O Si O O O O O Si Hf Hf O Hf Hf O O O Hf O Hf O O O O O O O O O O O Hf Hf O O O O O O O O O O O Hf O O O Hf O Hf Hf O Hf O O Hf O Hf Hf O O Hf O O Hf O O Hf Hf O Hf O O O Hf O Hf O O Hf Sm P Sm O O O O Sm O O Sm P O Sm O Sm O O O O O O", "tags": "0100100000001111101000011001101000111101010101101010101100100110000111101112121222122222222111221122211212211212121112121222111221112121111212211111111111111111111111", "positions_angstrom": [[1.001, 0.464, 6.447], [1.041, 0.291, 10.48], [0.733, 9.462, 5.821], [10.414, 1.648, 6.106], [3.107, 0.286, 12.164], [9.079, 9.995, 8.785], [3.467, 5.588, 7.66], [7.79, 6.24, 5.459], [2.524, 7.428, 5.834], [0.857, 7.606, 7.772], [3.625, 1.691, 6.911], [9.263, 5.832, 6.042], [7.372, 1.996, 13.032], [5.377, 6.922, 13.64], [9.204, 0.71, 11.632], [6.214, 4.782, 11.515], [8.169, 6.73, 11.249], [1.061, 4.887, 8.009], [0.429, 3.169, 14.666], [0.24, 6.236, 8.402], [2.949, 3.075, 7.398], [9.174, 3.035, 8.139], [0.988, 7.881, 6.17], [7.007, 5.789, 10.581], [0.493, 3.392, 13.074], [4.939, 6.402, 5.511], [7.831, 2.153, 6.081], [1.545, 0.603, 12.058], [9.875, 8.806, 11.043], [4.55, 7.909, 7.592], [5.654, -0.007, 12.412], [6.599, 3.22, 8.139], [0.977, 0.293, 8.053], [2.572, 4.368, 8.272], [8.471, 2.143, 11.886], [0.082, 10.347, 9.309], [9.741, 7.13, 11.266], [7.279, 9.221, 10.686], [10.41, 6.859, 5.45], [5.567, 7.888, 12.317], [3.802, 6.824, 6.626], [7.897, 2.43, 10.4], [9.294, 2.764, 6.515], [7.935, 4.909, 9.577], [5.089, 1.95, 6.243], [5.807, 9.174, 11.418], [2.863, 4.165, 9.797], [7.906, 3.385, 9.116], [1.354, 2.166, 12.324], [3.947, 0.714, 8.145], [3.625, 1.228, 17.147], [9.305, 6.053, 7.666], [9.518, 3.306, 12.344], [6.349, 5.993, 7.621], [10.196, 6.967, 12.782], [4.506, 1.131, 12.062], [7.565, 9.588, 9.115], [6.233, 4.165, 5.684], [6.938, 2.858, 15.448], [6.339, 5.727, 6.015], [6.504, 0.295, 8.889], [4.948, 0.392, 9.358], [9.621, 9.823, 12.362], [2.498, 0.951, 6.0], [7.126, 8.416, 8.096], [6.422, 2.822, 6.552], [9.533, 4.225, 5.79], [0.061, 6.496, 9.999], [5.938, 6.847, 9.863], [4.722, 1.532, 10.487], [4.75, 9.456, 10.166], [5.906, 7.376, 8.326], [1.358, 3.209, 20.253], [8.48, 3.53, 20.334], [7.438, 6.981, 18.448], [8.509, 7.049, 24.096], [4.985, 8.372, 20.397], [1.505, 8.303, 22.511], [4.787, 3.946, 18.634], [1.508, 0.328, 22.706], [3.258, 9.715, 22.995], [5.007, 8.303, 22.513], [3.205, 5.467, 18.824], [-0.239, 5.899, 24.519], [3.257, 3.092, 24.466], [8.508, 5.576, 22.71], [-0.242, 8.339, 24.468], [5.006, 3.052, 22.51], [6.754, 3.091, 24.466], [6.757, 8.341, 24.471], [3.259, 0.652, 24.52], [1.866, 3.861, 18.402], [3.267, 4.013, 20.767], [7.394, 8.831, 16.26], [3.258, 4.464, 22.995], [-0.242, 9.714, 22.998], [8.232, 4.521, 18.519], [10.257, 8.298, 16.108], [-0.242, 3.09, 24.464], [6.757, 0.652, 24.524], [1.508, 3.054, 22.51], [7.097, 2.044, 20.042], [-0.228, 4.354, 20.878], [3.258, 5.901, 24.522], [3.283, 9.394, 20.894], [8.507, 8.303, 22.513], [5.01, 0.328, 22.706], [1.53, 8.33, 17.111], [9.922, 2.208, 19.597], [5.007, 5.578, 22.706], [8.582, 9.446, 13.53], [6.757, 9.714, 23.0], [4.162, 3.588, 15.736], [1.509, 7.048, 24.093], [5.163, 3.095, 20.403], [2.576, 8.709, 18.831], [5.623, 3.11, 16.89], [8.507, 0.327, 22.71], [6.85, 6.26, 14.022], [5.008, 1.799, 24.093], [6.575, 9.521, 20.754], [8.508, 1.799, 24.095], [5.007, 7.049, 24.096], [6.756, 5.902, 24.52], [1.982, 6.297, 20.117], [6.622, 0.355, 19.093], [8.568, 10.115, 18.552], [-0.242, 0.651, 24.52], [1.509, 1.8, 24.093], [6.395, 1.223, 17.328], [0.04, 9.658, 20.822], [1.437, 8.136, 20.384], [6.756, 4.465, 22.995], [1.155, -0.023, 17.765], [-0.241, 4.464, 22.994], [4.692, 1.247, 19.752], [5.088, 9.46, 18.611], [0.622, 10.12, 12.954], [-0.114, 0.32, 19.247], [1.51, 5.578, 22.703], [8.834, 8.299, 17.561], [3.254, 8.342, 24.465], [8.507, 3.053, 22.511], [3.163, 0.171, 18.893], [5.271, 7.757, 16.952], [7.709, 5.656, 17.642], [3.324, 4.331, 11.877], [0.124, 8.064, 18.685], [4.481, 2.522, 12.854], [4.849, 0.318, 15.119], [3.195, 9.398, 16.339], [2.047, 3.006, 16.132], [6.706, 4.384, 20.901], [4.741, 6.766, 19.262], [8.802, 7.331, 14.43], [3.514, 0.333, 15.815], [4.429, 5.652, 13.338], [6.173, 3.985, 13.644], [1.357, 4.67, 12.702], [7.043, 0.579, 14.928], [2.386, 0.972, 15.053], [4.866, 7.794, 14.867], [6.4, 5.256, 16.944], [2.686, 6.629, 17.231], [8.774, 6.167, 16.647], [1.827, 1.273, 19.923]]}, "notes_on_the_results": {"known_limit": "Where our DFT code holds a lanthanide's 4f shell in the core, it uses pslibrary's PAW files with an added f projector. That projector was set by agreement with VASP, so a repeat in VASP isn't wholly independent. "}, "run_times": ["melt and quench of 2 cells with the learned potential PET-MAD, 64 runs (166 atoms): 2,978 to 6,451 s each on 4 vCPUs (AMD EPYC, Intel Xeon).", "r²SCAN relaxation in our DFT code, 128 runs (166 atoms): 169 to 1,270 s each on 16 vCPUs (AMD EPYC, Intel Xeon).", "HSE06 single point in our DFT code, 3 runs (166 atoms): 434 to 578 s each on 16 vCPUs (AMD EPYC)."]}